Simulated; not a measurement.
{"step": "MoBr4* → MoBr3* + Br*", "covered_by": "I*, 7 in the cell, or 5.6 a nm²", "face": "tetragonal MoSi₂(112)", "about": "Part of a network of reactions for the thermal atomic layer deposition of MoSi2 on itself. The slab was cut from the crystal at rev-vdW-DF2's lattice (a = 3.215, c = 7.867 Å), and is 8.3 Å thick, with its lowest 57% of atoms held and Si outermost. In rev-vdW-DF2 it had the lowest surface energy of 19 endings of 9 low-index faces that aren't polar, each in its smallest cell, at chemical potentials midway between those of the film's equilibria with its two neighbouring solids. In rev-vdW-DF2's tests of this slab with Cl, CO and an adatom, a finer k-mesh than the energies' moved an energy of adsorption by up to 0.02 eV (1.8%), a wider cell (where the site was the same) by 0.03 eV (2.3%), and more held layers by 0.09 eV (7.4%), where the percentages are of those energies' mean size. Its outer atoms shift off their symmetric places, in patterns that lie within 0.02 eV a cell of one another. The film is taken to be this form of the crystal, though it may grow in another, or be amorphous.", "method": "Plane-wave PAW DFT in our DFT code. rev-vdW-DF2 made the structures and vibrations, from starts that learned potentials proposed, and r²SCAN+rVV10, optB88-vdW and RPBE are single points on those structures. optB88-vdW is close kin to rev-vdW-DF2, so their agreement shows little. RPBE has no dispersion, so it binds large fragments too weakly, to the slab and to each other. A star marks what is adsorbed. Energies are electronic, with no zero-point energy unless they say so. PET-MAD ran with D3 dispersion. The slab is Mo24Si60, with its lowest 48 atoms held, in a cell of 1.24 nm² by 27.5 Å, with a dipole correction. Its k-mesh is 2×2 shifted for structures and 3×3 for energies, which are extrapolated from a Gaussian smearing of 0.2 eV. Each energy had a search for lower electronic states. rev-vdW-DF2's also tested for a magnet, and the other methods have spin only where it found one. In a bond or a structure the slab's atoms are marked (s) and the layer's (l), and z is from the slab's highest atom under the layer alone. Atoms count as bonded within 1.22 times the sum of their covalent radii plus 0.1 Å, and hollows of different stacking aren't told apart. Wavenumbers are with the slab held still, so by the reduced mass the stretch of a bond to one of its atoms is too low, by up to about half where that atom is much the lighter. The layer is held still too, so the stretch of a heavy atom's bond to one of its light atoms can be several times too low. The layer's copies are spectators, and whatever the equation names is added to them. Every structure has that same count, which stay whole on the slab but are arranged anew, and its energy is taken against the layer alone, as its own search arranged it, which needn't be the lowest way. What is added can squeeze the spectators into the rest of a small cell, which can cost more than on a wide face at this coverage. Only a metal atom that is added, bare or in a complex, may bond to spectators, and not if one of its ligands is their like. Any other bond to one counts as another species, and so as another step. Whether such a layer would form, or last at a process's temperature, isn't tested here. Each reactant and product is at its lowest found, in a cell of its own with the whole layer. But MoBr4* was sought by landing the free molecule, so a lower form may lie behind a barrier. A path may pass through such a form, and the values still count from the given one.", "the_layer_alone_in_rev-vdW-DF2": {"copies_by_their_bonds": {"I to 1 Si": 6, "I to 1 Mo and 2 Si": 1}, "it_rebuilds_the_face": "It moves atoms of the slab by up to about 1.0 Å."}, "search": "The learned potential PET-MAD began 18 scans and 40 guesses with the bonds half made, tried tops in 64 further arrangements of the spectators, and refined the lowest. DFT tried 3 of its lowest paths, and a lower one may exist. Moves between sites, of the spectators too, are taken to be faster than the step.", "known_errors": ["Against 15 barriers of small molecules on Ru, Rh, Ir and NiAl, derived from measurements (three are those of functionals that match molecular beams, one of them RPBE), the mean absolute error was 0.41 eV (46% of the mean size) in rev-vdW-DF2, 0.50 (55%) in r²SCAN+rVV10, 0.35 (39%) in optB88-vdW and 0.16 (18%) in RPBE. On average rev-vdW-DF2 put the 7 from the gas 0.56 eV (77%) too low, the 5 splittings on the surface 0.29 eV (31%) too low and the 3 recombinations 0.28 eV (22%) too high. In rev-vdW-DF2, 29 differences between them of over 0.2 eV (0.87 on average) were 58% off, and 86% had the right sign. So rev-vdW-DF2 missed our pass mark (0.2 eV and 25%, with differences under 50% off and 85% right in sign). RPBE met it. Trends between faces are barely tested. No measured case had a halogen, a precursor or a large ligand, or was on Mo or a silicide.", "In all 26 whole reactions that were checked against tabulated enthalpies (of metal halides, carbonyls and RuO₄), all four methods put the way from the gaseous precursor to the film too far uphill, by a mean 1.6 to 1.9 eV a molecule (47% to 57% of the mean size). Their spread doesn't show this error, and how it's shared among the steps is unknown.", "That check is of clean faces. Among spectators only two values were checked, water's binding among O on Ru and CO's barrier to burning among O on Rh (with 0.44 of a layer, against the measured 0.5), and the mean absolute error was 0.18 eV (20% of the mean size) in rev-vdW-DF2, 0.33 (37%) in r²SCAN+rVV10, 0.18 (21%) in optB88-vdW and 0.27 (30%) in RPBE. These are too few for a pass.", "A lower arrangement may exist. A fragment that is no step's reactant has seldom had such a start.", "Of 161 random states and tops on covered faces, a search twice as long from another seed found one lower by over 0.1 eV for 29 (18%), by 1.12 eV at most, and only a higher one for 25. It found one for 1 of the 2 that had none.", "In 14 random cases with no spin in the narrower cells, VASP's r²SCAN+rVV10 gave the saddles' heights over their two ends within 0.008 eV of this program's on average (1.0% of their mean size), and 0.04 eV at worst."], "outcome": "The top is a saddle that was converged on DFT's forces, with a negative curvature along its mode. DFT relaxations from its two sides gave the structures before and after it. Those could stop at 0.05 eV/Å, so either may be a shelf and no true minimum.", "top_above_the_reactants_eV": {"covered": {"rev-vdW-DF2": 0.88, "r²SCAN+rVV10": 1.14, "optB88-vdW": 0.72, "RPBE": 0.92, "range": "0.42 eV, 46% of their mean size (0.42 eV without RPBE)"}, "clean": {"rev-vdW-DF2": 0.05, "r²SCAN+rVV10": 0.04, "optB88-vdW": 0.04, "RPBE": -0.04}}, "top_above_the_free_molecule_eV": {"covered": {"rev-vdW-DF2": 0.47, "r²SCAN+rVV10": 0.92, "optB88-vdW": 0.57, "RPBE": 3.73, "range": "3.26 eV, 229% of their mean size (0.45 eV without RPBE)", "signs": "agree"}, "clean": {"rev-vdW-DF2": -2.93, "r²SCAN+rVV10": -2.98, "optB88-vdW": -2.93, "RPBE": -1.41}}, "rise_of_the_top_from_the_clean_face_eV": {"rev-vdW-DF2": 3.4, "r²SCAN+rVV10": 3.9, "optB88-vdW": 3.49, "RPBE": 5.14, "range": "1.74 eV, 44% of their mean size (0.50 eV without RPBE)", "signs": "agree"}, "entrance": "PET-MAD pressed the molecule through the layer onto the slab and lifted it off in several ways, and DFT relaxed only the highest point of the lowest one or two, with the height of its centre held and springs that keep its bonds from stretching far, which can raise it. A point whose layer then moved by over 0.8 Å is passed over, so the easiest way in may be lower. It lay 6.4 Å from the slab, and at -0.22 eV against the free molecule in rev-vdW-DF2. So no clear barrier over the gas was seen, but the potential may hide one further in. The layer moved by up to 0.4 Å in that relaxation, so a point further in may lie higher.", "rates": {"about": "By transition-state theory, at kT/h over the highest in free energy of the top and the two sides, with no tunnelling, diffusion or count of equivalent paths. Where two fragments meet, a constant is per site, and is to be multiplied by both coverages. The adsorbate's atoms vibrate harmonically on a rigid slab, with imaginary modes and those under 50 cm⁻¹ raised to that, which understates the entropy of what is loosely bound. They leave out the layer's own vibrations and the entropy of its arrangements. The products apart have no energy here, so no rise to them is counted.", "°C": [200, 300, 400], "forward": {"rev-vdW-DF2_zero_point_change_to_the_top_eV": 0.0, "rev-vdW-DF2_prefactor_over_the_top_at_300_°C_per_s": "1.9e+12", "log10_rate_constant_per_s": {"rev-vdW-DF2": [3.0, 4.6, 5.8], "r²SCAN+rVV10": [0.2, 2.3, 3.8], "optB88-vdW": [4.7, 6.0, 7.0], "RPBE": [2.5, 4.2, 5.4], "range": [4.5, 3.7, 3.2], "range_without_RPBE": [4.5, 3.7, 3.2]}}, "from_the_gas": {"about": "Of an ideal gas that is trapped at every collision, and then either leaves or takes this step, on 15 sites a nm². It assumes a free way to where the path begins, which may be a ready hole in the layer, so the real chance may be orders of magnitude lower.", "collisions_per_site_and_s_at_10_Pa": [4000.0, 3600.0, 3300.0], "log10_chance_per_collision_if_the_way_in_is_free": {"rev-vdW-DF2": [-13.0, -11.9, -11.1], "r²SCAN+rVV10": [-17.8, -15.9, -14.5], "optB88-vdW": [-14.0, -12.8, -11.8], "RPBE": [-47.7, -40.6, -35.5], "range": [34.7, 28.7, 24.4], "range_without_RPBE": [4.8, 4.0, 3.4]}}}, "in_rev-vdW-DF2": {"apart": {"MoBr4*": "Mo to 1 Mo and 2 Si; Br to 1 Si (×3); Mo to a spectator's I"}, "along_the_path": {"before": {"eV_against_the_top_on_the_structures_mesh": -0.62, "parting_Mo1–Br4_Å": 2.67, "bonded": "Mo to 1 Mo and 2 Si; Br to 1 Si (×2); Mo to a spectator's I"}, "top": {"eV_against_the_top_on_the_structures_mesh": 0.0, "parting_Mo1–Br4_Å": 3.38, "bonded": "Mo to 1 Mo and 2 Si; Br to 1 Si (×3); Mo to a spectator's I"}, "after": {"eV_against_the_top_on_the_structures_mesh": -0.51, "parting_Mo1–Br4_Å": 4.03, "bonded": "Mo to 1 Mo and 3 Si; Br to 1 Si (×2); Br to 2 Si; Mo to a spectator's I"}}, "at_the_top": {"bonds_to_the_slab_Å": {"Mo1–Si(s)": [2.46, 2.62], "Mo1–Mo(s)": [3.01], "Br2–Si(s)": [2.39], "Br3–Si(s)": [2.43], "Br4–Si(s)": [2.31]}, "own_bonds_Å": {"Mo1–Br2": 2.58, "Mo1–Br3": 2.66, "Mo1–Br5": 2.57}, "bader_charge_e": -1.15, "bader_charges_e": {"Mo1": 0.85, "Br2": -0.5, "Br3": -0.48, "Br4": -0.58, "Br5": -0.44}, "work_function_eV": {"the_layer_alone": 5.22, "with_it": 5.4}, "wavenumbers_cm-1": "22i 62 70 79 93 102 111 124 126 162 174 185 188 209 258", "to_the_nearest_spectators_Å": ["Mo1–I(l) 2.68", "Br2–I(l) 3.38", "Br2–I(l) 3.46"], "structure_Å": "Mo1 0.00 0.00 1.25; Br2 -0.78 -2.42 1.73; Br3 0.83 2.41 2.00; Br4 3.33 0.00 1.84; Br5 0.38 -0.48 3.76; Mo(s) -0.46 -0.95 -1.57; Si(s) -1.16 1.27 -0.72; Si(s) 1.99 1.10 0.31; Si(s) -1.35 -3.07 -0.49; I(l) -2.44 0.90 1.92; I(l) -1.62 -5.65 2.25; I(l) -4.14 -2.87 1.08"}}, "notes": ["Where a top lies below the reactants or the products, the barrier is only the rise to the higher of those.", "In RPBE the reactant lies above the free molecule at this structure, so barriers and rates from that state mean little there."], "doubts": ["Some of these results are doubtful; see the notes after them."], "notes_on_the_results": {"doubts": ["MoBr4*, with the layer, moves an atom of the slab by about 1.15 Å, so it doesn't simply lie on the face as that was cut.", "On PET-MAD 24 of 112 starts of MoBr4* on the clean face broke up, so it may split as it lands. Its state is only the lowest that stayed whole.", "The top, with the layer, moves an atom of the slab by about 1.12 Å, so it doesn't simply lie on the face as that was cut."]}, "run_times": ["a search for a fragment's layers with the learned potential PET-MAD (102 atoms): 2,400 s on 16 vCPUs (AMD EPYC).", "anneals by molecular dynamics, and relaxations with a learned potential, and not DFT (91 atoms): 99 s on one shared H100.", "relaxations with a learned potential, and not DFT (91 atoms): 2 s on one shared H100.", "rev-vdW-DF2 relaxation of a slab in our DFT code, 5 runs (91 atoms): 82 to 128 s each on 16 vCPUs (AMD EPYC).", "rev-vdW-DF2 single point on a slab in our DFT code, with a search for lower electronic states, 4 runs (91 to 96 atoms): 32 to 504 s each on 16 vCPUs (AMD EPYC, Intel Xeon).", "a search for a fragment's poses with the learned potential PET-MAD (89 atoms): 1,270 s on 16 vCPUs (AMD EPYC).", "a search for a step's saddles with the learned potential PET-MAD, 2 runs (89 to 96 atoms): 709 to 2,002 s each on 16 vCPUs (AMD EPYC, Intel Xeon).", "a search for a fragment's poses among spectators with the learned potential PET-MAD (96 atoms): 1,100 s on 16 vCPUs (AMD EPYC).", "rev-vdW-DF2 search for a saddle and its ends in our DFT code, with the learned potential PET-MAD choosing the steps (96 atoms): 2,522 s on 16 vCPUs (Intel Xeon).", "r²SCAN+rVV10 single point on a slab in our DFT code, with a search for lower electronic states, 2 runs (91 to 96 atoms): 152 to 287 s each on 16 vCPUs (AMD EPYC, Intel Xeon).", "optB88-vdW single point on a slab in our DFT code, with a search for lower electronic states, 2 runs (91 to 96 atoms): 51 to 70 s each on 16 vCPUs (AMD EPYC).", "RPBE single point on a slab in our DFT code, with a search for lower electronic states, 2 runs (91 to 96 atoms): 48 to 124 s each on 16 vCPUs (AMD EPYC, Intel Xeon).", "rev-vdW-DF2 force constants of an adsorbate by finite differences in our DFT code (96 atoms): 494 s on 16 vCPUs (Intel Xeon)."]}